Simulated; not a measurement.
{"formula": "Ca5Au2Zn", "space_group": "I4/mcm", "property": "orbital make-up of the electronic states", "method": {"name": "r²SCAN, with Löwdin's projections of the states", "program": "our DFT code", "known_error": "In our tests on 61 crystals, our DFT code and VASP agreed within 0.05 eV on a centre and 1 point on a share nine times in ten, but another choice of orbitals often changes a share by 10 to 60% of itself, and typically moves a centre by 0.1 eV, or by 0.3 for an early metal's d and 0.7 for a metal's p."}, "notes": ["Our DFT code projects the states on free atoms' orbitals, made orthogonal by Löwdin's method, and our own script averages over energy, so counts and shares are approximate.", "A shell's centre is the mean energy of the middle 80% of its filled states, over all its element's atoms, and its marks are the means around their 10% and 90% points. Its count includes its share of the bonds, so a formally empty shell has one too.", "In our tests against measurement (in arXiv:1505.05245 and arXiv:2007.11150), r²SCAN put the d states of Zn and Cd 1.6 to 3.2 eV too high.", "Energies are from the Fermi level, and states are counted down to −12 eV, or −17 for Zn 3d. A shell may have gaps between its marks, so its centre is a mean and needn't be a level. Weight in a distant band can pull a mark far out, and the centre too.", "Densities of states are of both spins, and are converged to about 5%, except beside narrow peaks and in dips. Those at the Fermi level are averaged over about 0.1 eV, so beside a steep edge they take in its tail.", "The empty d shell of Ca is projected on for the shares, and not for the counts.", "The d shell of Ca is wide enough to take in part of the neighbours' states, so its weight at the Fermi level can be too high.", "These states are calculated without spin–orbit coupling, which would split Au 5d."], "caution": "Some of these results are doubtful; see the notes after them.", "structure": {"cell": {"a": 7.944, "c": 14.471}, "sites": [["Ca", "4c", 0, 0, 0], ["Ca", "16l", 0.167, 0.667, 0.1418], ["Au", "8h", 0.3698, 0.8698, 0], ["Zn", "4a", 0, 0, 0.25]], "relaxed_in": "r²SCAN", "starting_structure": "a guess, made by putting other elements into a known structure and scaling its cell"}, "values": {"filled_shells": {"Au 5d": {"electrons_per_atom": 9.8, "centre_eV": -4.95, "lower_mark_eV": -5.5, "upper_mark_eV": -4.4}, "Zn 3d": {"electrons_per_atom": 10.0, "centre_eV": -7.09, "lower_mark_eV": -7.1, "upper_mark_eV": -7.1}}, "states_at_the_fermi_level_per_eV_per_atom": 0.66, "mean_states_per_eV_per_atom_in_ranges_from_the_fermi_level": {"−1.5 to 0 eV": 0.49, "−0.3 to 0 eV": 0.62, "0 to 0.3 eV": 0.61, "0 to 1.5 eV": 0.84}, "shares_at_the_fermi_level_percent": {"Ca 3d": 54, "Au 5d": 1, "the rest": 44}, "states_at_the_fermi_level_per_eV_per_atom_of_its_element": {"Ca 3d": 0.57, "Au 5d": 0.035, "Zn 3d": 0.005}}, "ground_state": {"method": "r²SCAN", "program": "our DFT code", "energy_above_hull_meV_per_atom": 6, "magnetic_order": "none"}, "notes_on_the_results": {"notes": ["Within 1.5 eV of the Fermi level the density of states, per eV and atom and averaged over about 0.1 eV, is highest (1.47) at +1.00 eV. It stays above half of that from +0.38 to +1.23 eV. Within 1.5 eV of the Fermi level it is lowest (0.14) at +1.45 eV.", "The rest of the states lies in shells that aren't named, such as most elements' outer s, or in no orbital, as between the atoms. At the Fermi level it is so large that the named shells are a poor description. Most metals' empty p shells aren't projected on, so their neighbours' counts and shares take in part of that weight."]}, "run_times": {"this_property": ["Our DFT code, r²SCAN single point with density of states, 2 runs (16 atoms, 5×5×5 k-mesh, 10×10×10 k-mesh for the density of states): 55 to 57 s each on 16 vCPUs (Intel Xeon).", "Of these, the runs added for the analysis of the shells (methods run: r²SCAN) used 15 vCPU-minutes.", "Of these, the runs added for the analysis of the Fermi level (methods run: r²SCAN) used 15 vCPU-minutes.", "A calculation may also rest on runs that weren't added for it."]}}